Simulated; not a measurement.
{"formula": "Sr3Al2WO9", "space_group": "P-3m1", "property": "quasiparticle band gap", "method": {"name": "G₀W₀ from r²SCAN, without phonons or spin–orbit coupling, but for the values that name the coupling", "program": "dft", "known_error": "In our tests on 47 oxides of early transition metals, G₀W₀ from r²SCAN was nearly always too wide: by 0.3 eV on average against ten band gaps, and by 1.2 against 37 edges of absorption. With Ti, V or Cr that is probably partly because our basis is incomplete."}, "notes": ["For the gap with spin–orbit coupling, each band edge is moved as the coupling moves it in r²SCAN.", "Excitons absorb light below this gap: by some tens of meV in a covalent semiconductor, by up to several tenths of an eV in an oxide, and by 1 to 4 eV where molecular ions or separate groups, such as NO₂⁻ or VO₄³⁻, hold them.", "The DFT code gives the quasiparticle levels, and our own scripts extrapolate them in plane waves and k-points and interpolate them onto a denser mesh of k-points."], "values": {"band_gap_eV": 4.32, "gap_type": "indirect", "valence_top_at": "A", "conduction_bottom_at": "Γ", "least_direct_gap_eV": 4.44, "least_direct_gap_at": "Γ", "numerical_error_eV": 0.07, "quasiparticle_weight_at_valence_top": 0.78, "quasiparticle_weight_at_conduction_bottom": 0.8, "gap_between_the_same_states_in_r²SCAN_eV": 2.48, "gap_between_the_same_states_with_bare_exchange_eV": 12.6, "band_gap_with_spin_orbit_eV": 4.21, "least_direct_gap_with_spin_orbit_eV": 4.33}, "structure": {"cell": {"a": 5.427, "c": 6.683}, "sites": [["Sr", "1a", 0, 0, 0], ["Sr", "2d", "1/3", "2/3", 0.3144], ["Al", "2d", "1/3", "2/3", 0.8522], ["W", "1b", 0, 0, 0.5], ["O", "3e", 0.5, 0, 0], ["O", "6i", 0.1669, 0.8331, 0.6651]], "relaxed_in": "r²SCAN", "starting_structure": "a calculated one from the Alexandria database"}, "ground_state": {"method": "r²SCAN", "program": "dft", "energy_above_hull_meV_per_atom": 0, "band_gap_eV": 2.48, "band_gap_with_spin_orbit_eV": 2.37, "magnetic_order": "none"}, "notes_on_the_results": {"notes": ["On 48 k-points, with the screening and the empty bands cut off at 100 eV, G₀W₀'s gap is an unconverged 4.10 eV. Extrapolating the mesh, from 18 and 48 points, changes that by +0.01 eV. Extrapolating the basis, by runs with harder PAW files and cutoffs of up to 260 eV on a coarser mesh, and by a remainder that is fitted to higher cutoffs in small cells, changes it by +0.22 eV. The numerical error is about ±0.07 eV, mostly from the basis."]}, "run_times": {"this_property": ["G₀W₀@r²SCAN quasiparticle energies with their ground state, 4 runs (15 atoms): from 38 s (2×2×2 k-mesh, 439 bands, 100 eV screening cutoff) to 3.7 min (2×2×2 k-mesh, 483 bands, 105 eV screening cutoff) on 4 vCPUs, summing to 9.1 min.", "G₀W₀@r²SCAN quasiparticle energies with their ground state, 2 runs (15 atoms): 2.7 min (48 k-points, 439 bands, 100 eV screening cutoff) and 7.1 min (2×2×2 k-mesh, 1,690 bands, 260 eV screening cutoff) on 16 vCPUs.", "r²SCAN single point with band energies (15 atoms, 72 k-points, bands at 10 k-points): 7 s on 4 vCPUs (Intel Xeon).", "r²SCAN+SOC single point with band energies (15 atoms, 72 k-points, with a search for the band edges): 74 s on 16 vCPUs (Intel Xeon).", "Together these used 3.5 vCPU-hours."]}}